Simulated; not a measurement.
{"formula": "HfTa6Sn6", "space_group": "P6/mmm", "property": "Bader charges", "method": {"name": "r²SCAN, with Bader's analysis of the density", "program": "our DFT code", "known_error": "In our tests on over 100 crystals, our DFT code's and VASP's mean charges of an element differed by 0.01 e in the median, and by about 0.3 e at most, in perchlorates, where our DFT code's match a calculation with all the electrons."}, "notes": ["Sites are numbered by element in the order of the structure's list, and are given only where an element's atoms differ by 0.05 e or more.", "A Bader charge is not an oxidation state: in a salt it's usually smaller, and in an alloy it also counts how the atoms share the space.", "Our own script averages the atoms' charges, and gives any maximum of the density on a bond between two like atoms of a non-metal or metalloid to those atoms.", "Electrons between the atoms, as in an electride, count as an atom's unless the density has a maximum there.", "The values leave out spin–orbit coupling.", "The remaining notes are on the crystal's structure and ground state.", "r²SCAN puts grey tin, the reference for Sn, about 0.1 eV per atom too far below white tin, the metal (against the real difference in Mehl et al., arXiv:2010.07168). So a metal's formation energy can be about 0.1 eV too high for each Sn atom, as our fit to measured intermetallics also finds, with a wide scatter. That changes its energy above the hull only where elemental Sn is a competing phase."], "values": {"mean_charges_e": {"Hf": 1.41, "Ta": 0.45, "Sn": -0.68}, "charges_of_unlike_sites_e": {"Sn1": -0.98, "Sn2": -0.43, "Sn3": -0.65}, "mean_basin_volumes_Å3": {"Hf": 17.8, "Ta": 17.4, "Sn": 24.5}}, "structure": {"cell": {"a": 5.703, "c": 9.556}, "sites": [["Hf", "1a", 0, 0, 0], ["Ta", "6i", 0.5, 0, 0.2477], ["Sn", "2c", "1/3", "2/3", 0], ["Sn", "2d", "1/3", "2/3", 0.5], ["Sn", "2e", 0, 0, 0.3231]], "relaxed_in": "r²SCAN", "starting_structure": "a guess, made by putting other elements into another crystal's structure, and relaxing or resizing it with learned potentials"}, "ground_state": {"method": "r²SCAN", "program": "our DFT code", "energy_above_hull_meV_per_atom": 1, "magnetic_order": "none"}, "notes_on_the_results": {"notes": ["The remaining notes are on the crystal's structure and ground state.", "Spin–orbit coupling takes the ground state's density of states at the Fermi level from 0.39 to 0.29 per eV per atom."]}, "run_times": {"this_property": ["Our DFT code, r²SCAN single point with Bader charges (13 atoms, 486 k-points): 52 s on 4 vCPUs (AMD EPYC)."]}}